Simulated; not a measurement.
{"formula": "Zn2Si2As3P", "space_group": "C2", "property": "piezoelectric response", "method": {"name": "r²SCAN, from the Berry phases and stresses of strained cells, the Born charges and the vibrations at Γ, at 0 K", "program": "dft", "known_error": "In our tests of r²SCAN on three crystals like wurtzite, d₃₃ was 2 to 20% from the measured one, and a soft crystal's coefficients, or those whose electrons' and atoms' parts largely cancel, can be much further off."}, "notes": ["The coefficients are the independent ones of one domain, in Voigt's notation, with x along a and y in the plane of a and b. e is for a held strain, and d for a free crystal.", "The remaining notes are on the crystal's structure and ground state.", "The gap in r²SCAN is typically 20 to 30% too narrow, by our tests."], "caution": "Some of these results are doubtful; see the notes after them.", "values": {"largest_longitudinal_e_C_per_m2": 0.12, "largest_longitudinal_d_pC_per_N": 0.9, "largest_shear_d_pC_per_N": 2.2, "size_of_hydrostatic_d_pC_per_N": 0.4, "largest_longitudinal_g_mV_m_per_N": 8.2, "largest_thickness_coupling_k2_percent": 0.1, "largest_shear_thickness_coupling_k2_percent": 0.2, "largest_clamped_film_e31f_C_per_m2": 0.14, "largest_harvesting_figure_GPa": 0.2, "e_C_per_m2": {"e14": 0.11, "e16": -0.09, "e21": -0.06, "e22": -0.03, "e23": 0.0, "e25": 0.04, "e34": 0.06, "e36": 0.02}, "d_pC_per_N": {"d14": 1.7, "d16": -1.4, "d21": -0.2, "d22": -0.2, "d23": 0.1, "d25": 0.8, "d34": 0.9, "d36": 0.3}, "elastic_constants_GPa": {"C11": 149, "C12": 57.7, "C13": 37.8, "C22": 129, "C23": 56.1, "C33": 149, "C44": 64.2, "C55": 45.3, "C66": 67.0, "C15": -16.2, "C25": 2.1, "C35": 14.5, "C46": 0.9}}, "structure": {"cell": {"a": 12.109, "b": 5.558, "c": 5.537, "beta": 116.83}, "sites": [["Zn", "4c", 0.1212, 0, 0.8622], ["Si", "4c", 0.1232, 0.514, 0.3786], ["As", "2a", 0, 0.2727, 0], ["As", "4c", 0.2499, 0.7599, 0.2612], ["P", "2b", 0, 0.7401, 0.5]], "relaxed_in": "r²SCAN", "starting_structure": "a calculated one from the Materials Project"}, "ground_state": {"method": "r²SCAN", "program": "dft", "energy_above_hull_meV_per_atom": 4, "magnetic_order": "none"}, "notes_on_the_results": {"notes": ["The longitudinal e is largest in size along (x, y, z) = (−0.74, 0.61, 0.29), at −0.12 C/m². Of that, −0.77 comes from the electrons with the atoms held, and +0.65 from the atoms' shifts.", "A plate's most nearly longitudinal thickness vibration has a coupling k² of up to 0.1%, with the plate's normal along (x, y, z) = (−0.73, 0.62, 0.29). Along it, the static permittivity with the cell held is 12.3, and the stiffness against stretching is 169 GPa. A shear thickness vibration's k² is up to 0.2%, with the normal along (x, y, z) = (−0.94, 0.00, 0.35).", "In a film that its substrate holds in the plane, the transverse coefficient e₃₁,f, which is the charge on its faces for a stretch in the plane, is up to 0.14 C/m² in size, with the film's normal along (x, y, z) = (0.90, 0.06, 0.43). The harvesting figure e₃₁,f²/ε is up to 0.2 GPa, with the normal along (x, y, z) = (0.90, 0.06, 0.43), where the film's relative permittivity is 12.3.", "In size, the largest longitudinal d is 0.9 pC/N, along (x, y, z) = (−0.73, 0.60, 0.32). The largest voltage coefficient g of a plate with electrodes on its faces, which is d over the free crystal's permittivity, both along its normal, is 8.2 mV m/N, along (x, y, z) = (−0.73, 0.61, 0.32). The largest shear coefficient of any cut is 2.2 pC/N in size, with the field along (x, y, z) = (0.91, 0.00, 0.41), and the shear in the plane normal to the field. The hydrostatic coefficient, which is the polarisation that an equal pressure on all sides gives, is 0.4 pC/N in size. For a field along the polar axis, in whichever sense gives the larger result, the least of the three principal strain coefficients is −0.3 pC/N. That is no further from zero than its error of 0.8 pC/N, so its sign isn't settled.", "The electrons' and the atoms' parts largely cancel, so e and the figures that follow from it are rough."]}, "run_times": {"this_property": ["r²SCAN DFPT Γ-point phonons, permittivity and Born charges with their ground state (8 atoms, 128 k-points, 960-point k-mesh for the field's response in a reduced basis): 8.9 min on 16 vCPUs (AMD EPYC).", "r²SCAN single point with Berry-phase polarisation, 9 runs (8 atoms, 6×6×6 k-mesh): 27 to 43 s each on 4 vCPUs (AMD EPYC), summing to 5.2 min.", "Together these used 2.7 vCPU-hours."]}}